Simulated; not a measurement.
{"material": "AlN with Zn on 8.33% of the cation sites and Zr on 8.33% of the cation sites, as a (0001) film at -2% biaxial strain", "series": ["AlN with 4 X on cation sites and 4 Zr on cation sites, in a cell of 48 formula units, as a film at -2% strain: the element X changes", "AlN with 4 Zn on cation sites and 4 X on cation sites, in a cell of 48 formula units, as a film at -2% strain: the element X changes", "AlN with 4 Zn on cation sites and 4 Zr on cation sites, in a cell of 48 formula units, as a film: the strain changes", "AlN with n Zn on cation sites and n Zr on cation sites, in a cell of 48 formula units, as a film at -2% strain: the number n changes"], "method": "Plane-wave PAW DFT in our DFT code, with static nuclei, in a neutral periodic cell of 48 formula units, Al40Zn4Zr4N48. Structures were searched with the learned potential PET-MAD, which also proposed the steps, and relaxed on r²SCAN+rVV10's forces at the k-point (¼, ¼, ¼). Values in r²SCAN, PBEsol and LDA are each relaxed again in that functional, on its own lattice, and HSE06's are single points on the r²SCAN+rVV10 structures. Energies, gaps and charges are taken on four k-points that include Γ, after a search for lower electronic states, which also tries spin in the main method, and in the others if the gap is narrow. A gap is between the last filled and the first empty level there, a defect's included. The smooth cutoff is centred at 570 eV, or 510 eV in HSE06. The film is a bulk cell with no surfaces, whose plane is held at this strain from the same composition's stress-free wurtzite phase (positive is tensile). Its height is free. The cations are in one fixed quasi-random arrangement. Coordinations are Hoppe's effective ones, with their weighted bond lengths. The layered structure is the wurtzite's own cell, relaxed with each column's mean buckling held at zero, so it needn't be a minimum. Two cells' levels are lined up by the mean electrostatic potential at their N atoms. There is no vibrational, surface or interface energy.", "known_errors": ["The checks against measurements give mean differences, for r²SCAN+rVV10 unless another method is named. Our marks were set beforehand. A value's is in brackets, and changes between compositions or stresses have to be within 50% of their size, with 80% going the right way.", "The lattice constant a, against AlScN and GaScN films: 0.8% off on 13 values (mark 1%); the changes are 31% off; 9 of 9 go the right way. This met our marks.", "The ratio c/a, against AlScN, AlBN, GaScN and ZnMgO films: 0.9% off on 20 values (mark 1.5%); the changes are 33% off; 12 of 12 go the right way. This met our marks.", "The HSE06 gap, against AlScN, AlBN, AlYN and ZnMgO films: 12% off on 13 values (mark 10%); the changes are 39% off; 7 of 8 go the right way. This missed our marks.", "The dopant's share past which rock salt is lower than wurtzite, against where it first appears in films: 33% off on 4 values (mark 25%). This missed our marks. It's 49% against 35 to 40% in AlScN, 37% against 58% in ZnMgO, and 19% against 30% in AlCrN.", "Other dopants weren't checked, nor the effects of vacancies or strain.", "VASP's r²SCAN+rVV10 differs by 1% on 7 energies (of 339 meV per formula unit on average).", "In undoped crystals, on 33 energies (of 350 meV per formula unit on average), the differences from the RPA are 3% for r²SCAN+rVV10, 5% for r²SCAN, 9% for PBEsol, 6% for LDA and 4% for HSE06.", "A doped cell's stress-free phases are searched twice, the second time harder. So a lower form may remain.", "Another quasi-random arrangement of the dopants changed 36 energies between phases by 5% on average, and 27 meV per formula unit at most."], "energy_over_the_wurtzite_phase_meV_per_formula_unit": {"layered hexagonal (held flat)": {"r²SCAN+rVV10": 504.0, "r²SCAN": 503.9, "PBEsol": 465.9, "LDA": 480.3, "HSE06": 497.2, "methods_agree_on_the_sign": "yes"}}, "lowest_of_these": {"r²SCAN+rVV10": "wurtzite", "r²SCAN": "wurtzite", "PBEsol": "wurtzite", "LDA": "wurtzite", "HSE06": "wurtzite"}, "changes": {"from": "AlN with Zn on 8.33% of the cation sites and Zr on 8.33% of the cation sites, as a (0001) film at 0% biaxial strain", "the layered hexagonal (held flat) phase's energy over the wurtzite phase's, in meV per formula unit": {"r²SCAN+rVV10": 147.0, "r²SCAN": 142.6, "PBEsol": 145.1, "LDA": 152.1, "HSE06": 144.5, "methods_agree_on_the_sign": "yes"}, "the wurtzite phase's gap, in eV": {"r²SCAN+rVV10": 0.06, "r²SCAN": 0.06, "PBEsol": 0.05, "LDA": 0.06, "HSE06": 0.04, "methods_agree_on_the_sign": "yes"}, "the wurtzite phase's last filled and first empty levels, in eV": {"HSE06": [-0.16, -0.12]}}, "phases": {"wurtzite": {"search": "PET-MAD relaxed 17 starts, of which 17 kept this phase, and r²SCAN+rVV10 refined 1.", "r²SCAN+rVV10": {"a_A": 3.101, "c_A": 5.082, "c_over_a": 1.639, "mean_u": 0.3785, "least_and_most_buckling_of_a_column_A": [0.4, 0.69], "volume_per_cation_site_A3": 21.17, "by_element": {"Al": {"coordination": 4.0, "bond_A": 1.877, "bader_charge_e": 2.5}, "Zn": {"coordination": 4.0, "bond_A": 2.014, "bader_charge_e": 1.09}, "Zr": {"coordination": 4.0, "bond_A": 2.039, "bader_charge_e": 2.28}, "N": {"coordination": 3.9, "bond_A": 1.895, "bader_charge_e": -2.36}}, "mean_stress_in_the_plane_GPa": -9.0}, "r²SCAN": {"a_A": 3.105, "c_A": 5.089}, "PBEsol": {"a_A": 3.108, "c_A": 5.09}, "LDA": {"a_A": 3.084, "c_A": 5.049}, "gap_eV": {"r²SCAN+rVV10": 2.76, "r²SCAN": 2.78, "PBEsol": 2.39, "LDA": 2.38, "HSE06": 3.57}}, "layered hexagonal (held flat)": {"r²SCAN+rVV10": {"a_A": 3.101, "c_A": 4.688, "c_over_a": 1.512, "mean_u": 0.5, "least_and_most_buckling_of_a_column_A": [0.0, 0.0], "volume_per_cation_site_A3": 19.53, "by_element": {"Al": {"coordination": 3.3, "bond_A": 1.789, "bader_charge_e": 2.52}, "Zn": {"coordination": 3.1, "bond_A": 1.887, "bader_charge_e": 1.1}, "Zr": {"coordination": 3.8, "bond_A": 1.985, "bader_charge_e": 2.29}, "N": {"coordination": 3.2, "bond_A": 1.806, "bader_charge_e": -2.38}}, "mean_stress_in_the_plane_GPa": -41.4}, "r²SCAN": {"a_A": 3.105, "c_A": 4.719}, "PBEsol": {"a_A": 3.108, "c_A": 4.666}, "LDA": {"a_A": 3.084, "c_A": 4.613}, "gap_eV": {"r²SCAN+rVV10": 2.25, "r²SCAN": 2.3, "PBEsol": 1.82, "LDA": 1.77, "HSE06": 2.99}, "last_filled_and_first_empty_levels'_shifts_from_the_wurtzite_phase_eV": {"HSE06": [1.09, 0.51]}}}, "r²SCAN+rVV10_structure_of_the_wurtzite_phase": {"cell_A": [[9.304, 0.0, 0.0], [0.0, 10.743, 0.0], [0.0, 0.0, 10.164]], "fractional_positions": {"Al": "0.9987 0.0001 0.9970; 0.1657 0.2466 0.9981; 0.0019 0.1611 0.2502; 0.1659 0.4078 0.2491; 0.9998 0.9989 0.5007; 0.1642 0.2438 0.5012; 0.0002 0.1651 0.7492; 0.1633 0.4123 0.7547; 0.0043 0.5025 0.9943; 0.1601 0.7556 0.9936; 0.0016 0.6731 0.2536; 0.1638 0.9260 0.2504; 0.9979 0.5009 0.5090; 0.1626 0.7587 0.5039; 0.0007 0.6680 0.7496; 0.1657 0.9194 0.7496; 0.3332 0.0008 0.9956; 0.5015 0.2466 0.9982; 0.3320 0.1670 0.2487; 0.5009 0.4027 0.2469; 0.5035 0.2419 0.5000; 0.3342 0.1652 0.7493; 0.3324 0.4923 0.9975; 0.4998 0.7559 0.9881; 0.4989 0.9302 0.2531; 0.5006 0.7592 0.5108; 0.4992 0.9206 0.7500; 0.8321 0.2447 0.9918; 0.6662 0.1590 0.2513; 0.6686 0.9982 0.4999; 0.8337 0.2449 0.5066; 0.6649 0.1649 0.7489; 0.8340 0.4154 0.7539; 0.6632 0.4991 0.9894; 0.8367 0.7536 0.9915; 0.8373 0.9231 0.2515; 0.6717 0.4974 0.5138; 0.8368 0.7524 0.5088; 0.6676 0.6687 0.7505; 0.8342 0.9184 0.7498", "Zn": "0.3323 0.0026 0.5028; 0.5021 0.4095 0.7556; 0.3308 0.6717 0.7593; 0.6671 0.9999 0.0001", "Zr": "0.3268 0.6697 0.2290; 0.3359 0.4960 0.5039; 0.8376 0.4122 0.2472; 0.6676 0.6761 0.2520", "N": "0.9994 0.0023 0.1853; 0.1620 0.2469 0.1862; 0.9974 0.1651 0.4374; 0.1507 0.4110 0.4348; 0.9991 0.0021 0.6865; 0.1653 0.2489 0.6882; 0.0004 0.1661 0.9362; 0.1648 0.4132 0.9410; 0.0152 0.5097 0.1842; 0.1495 0.7639 0.1823; 0.9990 0.6644 0.4399; 0.1559 0.9154 0.4320; 0.0003 0.4994 0.6939; 0.1562 0.7565 0.6869; 0.0003 0.6658 0.9362; 0.1651 0.9192 0.9380; 0.3309 0.0027 0.1869; 0.5034 0.2414 0.1875; 0.3324 0.1810 0.4313; 0.5203 0.4098 0.4332; 0.3311 0.0003 0.6990; 0.4997 0.2382 0.6820; 0.3325 0.1683 0.9392; 0.4986 0.4142 0.9529; 0.3337 0.4812 0.1933; 0.5013 0.7699 0.1769; 0.3339 0.6795 0.4379; 0.5098 0.9136 0.4349; 0.3228 0.4964 0.6974; 0.5077 0.7548 0.6922; 0.3295 0.6639 0.9725; 0.4907 0.9155 0.9331; 0.6698 0.9976 0.1997; 0.8340 0.2362 0.1823; 0.6717 0.1649 0.4381; 0.8351 0.4149 0.4502; 0.6692 0.9995 0.6867; 0.8343 0.2502 0.6915; 0.6660 0.1754 0.9319; 0.8360 0.4170 0.9464; 0.6559 0.4978 0.1808; 0.8457 0.7575 0.1825; 0.6674 0.6649 0.4542; 0.8352 0.9136 0.4392; 0.6765 0.5040 0.6948; 0.8348 0.7506 0.6921; 0.6675 0.6677 0.9421; 0.8434 0.9135 0.9328"}}, "run_times": ["one phase's search with PET-MAD, and its r²SCAN+rVV10 relaxations in our DFT code, 2 runs (96 atoms): 121 to 228 s each on 8 vCPUs (AMD EPYC).", "one phase's r²SCAN+rVV10 relaxations in our DFT code as a clamped film, with starts and steps from PET-MAD (96 atoms): 123 s on 8 vCPUs (Intel Xeon).", "one route's r²SCAN+rVV10 relaxations and elastic bands in our DFT code, with starts and steps from PET-MAD (96 atoms): 693 s on 8 vCPUs (AMD EPYC 9755).", "r²SCAN+rVV10 single points in our DFT code, with a search for lower electronic states and Bader charges (96 atoms): 405 s on 8 vCPUs (AMD EPYC 9755).", "the phases, bands and saddle relaxed again in r²SCAN, in our DFT code, with steps from PET-MAD (96 atoms): 518 s on 8 vCPUs (AMD EPYC 9755).", "r²SCAN single points in our DFT code, with a search for lower electronic states (96 atoms): 233 s on 8 vCPUs (AMD EPYC 9755).", "the phases, bands and saddle relaxed again in PBEsol, in our DFT code, with steps from PET-MAD (96 atoms): 446 s on 8 vCPUs (AMD EPYC 9755).", "PBEsol single points in our DFT code, with a search for lower electronic states (96 atoms): 48 s on 8 vCPUs (AMD EPYC 9755).", "the phases, bands and saddle relaxed again in LDA, in our DFT code, with steps from PET-MAD (96 atoms): 386 s on 8 vCPUs (AMD EPYC 9755).", "LDA single points in our DFT code, with a search for lower electronic states (96 atoms): 41 s on 8 vCPUs (AMD EPYC 9755).", "HSE06 single points in our DFT code, with a search for lower electronic states (96 atoms): 25 s on one H100."]}